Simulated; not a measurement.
{"series": "dissociative adsorption, as the crystal changes (reaction: SiH₂Cl₂(g) → SiHCl₂* + H*; face: (001)-2×1; cover of the other sites: none; strain: that of growth on Si; at the two atoms of one dimer (bare Si and bare Ge))", "what_changes": "the crystal", "about": "These values are gathered from the members' own records, and the series may have further members that aren't given here. A pair of members is compared in the methods that have both. The methods disagree on it if two put it in opposite orders, each by more than any stated margin, and it's otherwise too close to tell if one is within that margin. Signs are counted likewise. A percentage is null where the mean size is within the margin. Agreement between methods doesn't show that they're right.", "quantities": [{"quantity": "the barrier from the lowest earlier minimum on the surface to the saddle, in eV", "methods_and_checks": ["Plane-wave PAW DFT on slabs in the DFT code, with no zero-point terms. A learned potential proposed the structures, r²SCAN+rVV10 converged them, and any other method is a single point on those. This sort of step missed our check against measurements. Against 3 measured activation energies of hydrides' and HCl's sticking on Si(001) and Ge(001), with zero-point terms added and the lowest of our mechanisms for each, r²SCAN+rVV10 was off by 0.33 eV on average (98% of their mean size), and too low in each. On the same structures the error was 0.26 eV (77%) in HSE06-D3(BJ), 0.21 eV (62%) in rev-vdW-DF2, 0.19 eV (57%) in RPBE. An apparent activation energy of sticking is only a rough measure of the saddle's energy from the gas. RPBE has no dispersion term, so can put a state that dispersion binds, as it does a large adsorbed molecule, far too high. The methods' agreement is therefore also counted without it."], "members": [{"member": "Si", "note": "Its own record lists a doubt.", "r²SCAN+rVV10": 0.34, "HSE06-D3(BJ)": 0.42, "rev-vdW-DF2": 0.47, "RPBE": 0.37}, {"member": "Si₀.₅Ge₀.₅", "note": "Its value was withheld."}, {"member": "Si₀.₇₅Ge₀.₂₅", "r²SCAN+rVV10": 0.43, "HSE06-D3(BJ)": 0.49, "rev-vdW-DF2": 0.51, "RPBE": 0.49}], "agreement": {"margin": 0.03, "all methods but RPBE": {"on_each_member's_sign": {"agree": 2, "disagree": 0}, "on_each_pair's_order": {"agree": 1, "disagree": 0}}, "all methods": {"on_each_member's_sign": {"agree": 2, "disagree": 0}, "on_each_pair's_order": {"agree": 1, "disagree": 0}}, "HSE06-D3(BJ) against r²SCAN+rVV10": {"on_each_member's_sign": {"agree": 2, "disagree": 0}, "on_each_pair's_order": {"agree": 1, "disagree": 0}, "mean_difference": 0.07, "mean_absolute_difference_as_percent_of_the_mean_size": 18.2, "mean_absolute_difference_in_changes_between_members_as_percent_of_their_mean_size": 22.2}, "rev-vdW-DF2 against r²SCAN+rVV10": {"on_each_member's_sign": {"agree": 2, "disagree": 0}, "on_each_pair's_order": {"agree": 1, "disagree": 0}, "mean_difference": 0.105, "mean_absolute_difference_as_percent_of_the_mean_size": 27.3, "mean_absolute_difference_in_changes_between_members_as_percent_of_their_mean_size": 55.6}, "RPBE against r²SCAN+rVV10": {"on_each_member's_sign": {"agree": 2, "disagree": 0}, "on_each_pair's_order": {"agree": 1, "disagree": 0}, "mean_difference": 0.045, "mean_absolute_difference_as_percent_of_the_mean_size": 11.7, "mean_absolute_difference_in_changes_between_members_as_percent_of_their_mean_size": 33.3}}}, {"quantity": "the largest rise on the whole way from the reactants to the products, any desorption included, in eV", "methods_and_checks": ["Plane-wave PAW DFT on slabs in the DFT code, with no zero-point terms. A learned potential proposed the structures, r²SCAN+rVV10 converged them, and any other method is a single point on those. This sort of step missed our check against measurements. Against 3 measured activation energies of hydrides' and HCl's sticking on Si(001) and Ge(001), with zero-point terms added and the lowest of our mechanisms for each, r²SCAN+rVV10 was off by 0.33 eV on average (98% of their mean size), and too low in each. On the same structures the error was 0.26 eV (77%) in HSE06-D3(BJ), 0.21 eV (62%) in rev-vdW-DF2, 0.19 eV (57%) in RPBE. An apparent activation energy of sticking is only a rough measure of the saddle's energy from the gas. RPBE has no dispersion term, so can put a state that dispersion binds, as it does a large adsorbed molecule, far too high. The methods' agreement is therefore also counted without it."], "members": [{"member": "Si", "note": "Its own record lists a doubt.", "r²SCAN+rVV10": 0.34, "HSE06-D3(BJ)": 0.42, "rev-vdW-DF2": 0.47, "RPBE": 0.52}, {"member": "Si₀.₅Ge₀.₅", "note": "Its value was withheld."}, {"member": "Si₀.₇₅Ge₀.₂₅", "r²SCAN+rVV10": 0.43, "HSE06-D3(BJ)": 0.49, "rev-vdW-DF2": 0.51, "RPBE": 0.67}], "agreement": {"margin": 0.03, "all methods but RPBE": {"on_each_member's_sign": {"agree": 2, "disagree": 0}, "on_each_pair's_order": {"agree": 1, "disagree": 0}}, "all methods": {"on_each_member's_sign": {"agree": 2, "disagree": 0}, "on_each_pair's_order": {"agree": 1, "disagree": 0}}, "HSE06-D3(BJ) against r²SCAN+rVV10": {"on_each_member's_sign": {"agree": 2, "disagree": 0}, "on_each_pair's_order": {"agree": 1, "disagree": 0}, "mean_difference": 0.07, "mean_absolute_difference_as_percent_of_the_mean_size": 18.2, "mean_absolute_difference_in_changes_between_members_as_percent_of_their_mean_size": 22.2}, "rev-vdW-DF2 against r²SCAN+rVV10": {"on_each_member's_sign": {"agree": 2, "disagree": 0}, "on_each_pair's_order": {"agree": 1, "disagree": 0}, "mean_difference": 0.105, "mean_absolute_difference_as_percent_of_the_mean_size": 27.3, "mean_absolute_difference_in_changes_between_members_as_percent_of_their_mean_size": 55.6}, "RPBE against r²SCAN+rVV10": {"on_each_member's_sign": {"agree": 2, "disagree": 0}, "on_each_pair's_order": {"agree": 1, "disagree": 0}, "mean_difference": 0.21, "mean_absolute_difference_as_percent_of_the_mean_size": 54.5, "mean_absolute_difference_in_changes_between_members_as_percent_of_their_mean_size": 66.7}}}, {"quantity": "the saddle's energy from the gas, in eV", "methods_and_checks": ["Plane-wave PAW DFT on slabs in the DFT code, with no zero-point terms. A learned potential proposed the structures, r²SCAN+rVV10 converged them, and any other method is a single point on those. This sort of step missed our check against measurements. Against 3 measured activation energies of hydrides' and HCl's sticking on Si(001) and Ge(001), with zero-point terms added and the lowest of our mechanisms for each, r²SCAN+rVV10 was off by 0.33 eV on average (98% of their mean size), and too low in each. On the same structures the error was 0.26 eV (77%) in HSE06-D3(BJ), 0.21 eV (62%) in rev-vdW-DF2, 0.19 eV (57%) in RPBE. An apparent activation energy of sticking is only a rough measure of the saddle's energy from the gas. RPBE has no dispersion term, so can put a state that dispersion binds, as it does a large adsorbed molecule, far too high. The methods' agreement is therefore also counted without it."], "members": [{"member": "Si", "note": "Its own record lists a doubt.", "r²SCAN+rVV10": -0.17, "HSE06-D3(BJ)": -0.23, "rev-vdW-DF2": -0.03, "RPBE": 0.52}, {"member": "Si₀.₅Ge₀.₅", "note": "Its value was withheld."}, {"member": "Si₀.₇₅Ge₀.₂₅", "r²SCAN+rVV10": -0.05, "HSE06-D3(BJ)": -0.15, "rev-vdW-DF2": 0.05, "RPBE": 0.67}], "agreement": {"margin": 0.03, "all methods but RPBE": {"on_each_member's_sign": {"agree": 0, "disagree": 1, "too_close_to_tell": 1}, "on_each_pair's_order": {"agree": 1, "disagree": 0}}, "all methods": {"on_each_member's_sign": {"agree": 0, "disagree": 2}, "on_each_pair's_order": {"agree": 1, "disagree": 0}}, "HSE06-D3(BJ) against r²SCAN+rVV10": {"on_each_member's_sign": {"agree": 2, "disagree": 0}, "on_each_pair's_order": {"agree": 1, "disagree": 0}, "mean_difference": -0.08, "mean_absolute_difference_as_percent_of_the_mean_size": 72.7, "mean_absolute_difference_in_changes_between_members_as_percent_of_their_mean_size": 33.3}, "rev-vdW-DF2 against r²SCAN+rVV10": {"on_each_member's_sign": {"agree": 0, "disagree": 1, "too_close_to_tell": 1}, "on_each_pair's_order": {"agree": 1, "disagree": 0}, "mean_difference": 0.12, "mean_absolute_difference_as_percent_of_the_mean_size": 109.1, "mean_absolute_difference_in_changes_between_members_as_percent_of_their_mean_size": 33.3}, "RPBE against r²SCAN+rVV10": {"on_each_member's_sign": {"agree": 0, "disagree": 2}, "on_each_pair's_order": {"agree": 1, "disagree": 0}, "mean_difference": 0.705, "mean_absolute_difference_as_percent_of_the_mean_size": 640.9, "mean_absolute_difference_in_changes_between_members_as_percent_of_their_mean_size": 25.0}}}, {"quantity": "the adsorption energy, in eV", "methods_and_checks": ["Plane-wave PAW DFT on slabs in the DFT code, with no zero-point terms. A learned potential proposed the structures, r²SCAN+rVV10 converged them, and any other method is a single point on those. This sort of step missed our check against measurements. Against 3 measured activation energies of hydrides' and HCl's sticking on Si(001) and Ge(001), with zero-point terms added and the lowest of our mechanisms for each, r²SCAN+rVV10 was off by 0.33 eV on average (98% of their mean size), and too low in each. On the same structures the error was 0.26 eV (77%) in HSE06-D3(BJ), 0.21 eV (62%) in rev-vdW-DF2, 0.19 eV (57%) in RPBE. An apparent activation energy of sticking is only a rough measure of the saddle's energy from the gas. RPBE has no dispersion term, so can put a state that dispersion binds, as it does a large adsorbed molecule, far too high. The methods' agreement is therefore also counted without it."], "members": [{"member": "Si", "note": "Its own record lists a doubt.", "r²SCAN+rVV10": -0.51, "HSE06-D3(BJ)": -0.66, "rev-vdW-DF2": -0.5, "RPBE": 0.14}, {"member": "Si₀.₅Ge₀.₅", "note": "Its own record lists a doubt. Its reaction energy is for the product in which SiHCl₂ goes to the Ge atom and H to the Si atom, and its other values are for a path on which SiHCl₂ goes to the Si atom and H to the Ge atom.", "r²SCAN+rVV10": -0.49, "HSE06-D3(BJ)": -0.65, "rev-vdW-DF2": -0.42, "RPBE": 0.25}, {"member": "Si₀.₇₅Ge₀.₂₅", "r²SCAN+rVV10": -0.48, "HSE06-D3(BJ)": -0.64, "rev-vdW-DF2": -0.46, "RPBE": 0.18}], "agreement": {"margin": 0.03, "all methods but RPBE": {"on_each_member's_sign": {"agree": 3, "disagree": 0}, "on_each_pair's_order": {"agree": 0, "disagree": 0, "too_close_to_tell": 3}}, "all methods": {"on_each_member's_sign": {"agree": 0, "disagree": 3}, "on_each_pair's_order": {"agree": 0, "disagree": 0, "too_close_to_tell": 3}}, "HSE06-D3(BJ) against r²SCAN+rVV10": {"on_each_member's_sign": {"agree": 3, "disagree": 0}, "on_each_pair's_order": {"agree": 0, "disagree": 0, "too_close_to_tell": 3}, "mean_difference": -0.157, "mean_absolute_difference_as_percent_of_the_mean_size": 31.8, "mean_absolute_difference_in_changes_between_members_as_percent_of_their_mean_size": null}, "rev-vdW-DF2 against r²SCAN+rVV10": {"on_each_member's_sign": {"agree": 3, "disagree": 0}, "on_each_pair's_order": {"agree": 0, "disagree": 0, "too_close_to_tell": 3}, "mean_difference": 0.0333, "mean_absolute_difference_as_percent_of_the_mean_size": 6.8, "mean_absolute_difference_in_changes_between_members_as_percent_of_their_mean_size": null}, "RPBE against r²SCAN+rVV10": {"on_each_member's_sign": {"agree": 0, "disagree": 3}, "on_each_pair's_order": {"agree": 0, "disagree": 0, "too_close_to_tell": 3}, "mean_difference": 0.683, "mean_absolute_difference_as_percent_of_the_mean_size": 138.5, "mean_absolute_difference_in_changes_between_members_as_percent_of_their_mean_size": null}}}, {"quantity": "the reaction energy, in eV", "methods_and_checks": ["Plane-wave PAW DFT on slabs in the DFT code, with no zero-point terms. A learned potential proposed the structures, r²SCAN+rVV10 converged them, and any other method is a single point on those. This sort of step missed our check against measurements. Against 3 measured activation energies of hydrides' and HCl's sticking on Si(001) and Ge(001), with zero-point terms added and the lowest of our mechanisms for each, r²SCAN+rVV10 was off by 0.33 eV on average (98% of their mean size), and too low in each. On the same structures the error was 0.26 eV (77%) in HSE06-D3(BJ), 0.21 eV (62%) in rev-vdW-DF2, 0.19 eV (57%) in RPBE. An apparent activation energy of sticking is only a rough measure of the saddle's energy from the gas. RPBE has no dispersion term, so can put a state that dispersion binds, as it does a large adsorbed molecule, far too high. The methods' agreement is therefore also counted without it."], "members": [{"member": "Si", "note": "Its own record lists a doubt. In RPBE another of its products lies lower.", "r²SCAN+rVV10": -2.16, "HSE06-D3(BJ)": -2.29, "rev-vdW-DF2": -1.89, "RPBE": -1.2}, {"member": "Si₀.₅Ge₀.₅", "note": "Its own record lists a doubt. Its reaction energy is for the product in which SiHCl₂ goes to the Ge atom and H to the Si atom, and its other values are for a path on which SiHCl₂ goes to the Si atom and H to the Ge atom.", "r²SCAN+rVV10": -2.02, "HSE06-D3(BJ)": -2.16, "rev-vdW-DF2": -1.69, "RPBE": -1.04}, {"member": "Si₀.₇₅Ge₀.₂₅", "r²SCAN+rVV10": -2.11, "HSE06-D3(BJ)": -2.26, "rev-vdW-DF2": -1.83, "RPBE": -1.12}], "agreement": {"margin": 0.03, "all methods but RPBE": {"on_each_member's_sign": {"agree": 3, "disagree": 0}, "on_each_pair's_order": {"agree": 2, "disagree": 0, "too_close_to_tell": 1}}, "all methods": {"on_each_member's_sign": {"agree": 3, "disagree": 0}, "on_each_pair's_order": {"agree": 2, "disagree": 0, "too_close_to_tell": 1}}, "HSE06-D3(BJ) against r²SCAN+rVV10": {"on_each_member's_sign": {"agree": 3, "disagree": 0}, "on_each_pair's_order": {"agree": 2, "disagree": 0, "too_close_to_tell": 1}, "mean_difference": -0.14, "mean_absolute_difference_as_percent_of_the_mean_size": 6.7, "mean_absolute_difference_in_changes_between_members_as_percent_of_their_mean_size": 14.3}, "rev-vdW-DF2 against r²SCAN+rVV10": {"on_each_member's_sign": {"agree": 3, "disagree": 0}, "on_each_pair's_order": {"agree": 3, "disagree": 0}, "mean_difference": 0.293, "mean_absolute_difference_as_percent_of_the_mean_size": 14.0, "mean_absolute_difference_in_changes_between_members_as_percent_of_their_mean_size": 42.9}, "RPBE against r²SCAN+rVV10": {"on_each_member's_sign": {"agree": 3, "disagree": 0}, "on_each_pair's_order": {"agree": 3, "disagree": 0}, "mean_difference": 0.977, "mean_absolute_difference_as_percent_of_the_mean_size": 46.6, "mean_absolute_difference_in_changes_between_members_as_percent_of_their_mean_size": 21.4}}}]}